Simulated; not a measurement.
{"formula": "MgO", "space_group": "Fm-3m", "property": "the band gap in LAK, TASK, mTASK or HLE17, semilocal stand-ins for a hybrid", "method": {"name": "a meta-GGA made for gaps, starting from the crystal as relaxed in r²SCAN", "program": "VASP 6.6.1", "settings": {"functional": "LAK"}, "run_in": "LAK", "in_general": "Each meta-GGA is self-consistent on the ground state's structure and magnetic order, without spin–orbit coupling. In our tests against measured gaps, mean errors for s–p semiconductors and wide-gap insulators were: TASK +0.1 and −0.5 eV, mTASK +0.4 and +0.5, LAK −0.2 and −2.4, HLE17 −0.3 and −1.7, and r²SCAN −0.6 and −2.5. All were low for oxides with empty d shells, and TASK averaged −0.7 in oxides and fluorides. VASP gives the levels, and our own scripts find the band edges. Any check in GPAW calls Libxc through a wrapper of our own for LAK and HLE17, and makes some of its PAW files afresh."}, "values": {"band_gap_in_LAK_in_eV": 5.96, "excess_of_the_least_direct_gap_over_the_band_gap_in_LAK_in_eV": 0}, "structure": {"cell": {"a": 4.204}, "sites": [["Mg", "4a", 0, 0, 0], ["O", "4b", 0.5, 0.5, 0.5]], "relaxed_in": "r²SCAN", "starting_structure": "a measured one from the Crystallography Open Database"}, "notes_on_the_results": {"notes": ["Band gap in LAK, by VASP, on the structure that r²SCAN gave: 5.96 eV, direct, at Γ.", "Band gap in r²SCAN itself, by our DFT code in the ground state: 5.68 eV, direct, at Γ."]}, "run_times": {"this_calculation": ["VASP, LAK ground state and band-edge search (2 atoms, 8×8×8 k-mesh): 34 s on 16 vCPUs (AMD EPYC)."]}}